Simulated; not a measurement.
{"film": "amorphous In–Ga oxide (In:Ga = 1:5)", "defect": "an oxygen vacancy", "series": "Oxygen vacancies in amorphous In–Ga oxide (In:Ga = 1:5), from site to site", "method": "Plane-wave PAW DFT in our DFT code, at the one k-point (¼, ¼, ¼) and at the film's own fixed lattice. r²SCAN found the structures, with the middle of a smooth cutoff at 330 eV in the searches and then at 540 eV. HSE06, DD-PBE0 and HISS are single points at those structures, at 510 eV. DD-PBE0 has 1/ε∞ = 0.298 of exact exchange, by the film's calculated ε∞, and HISS is a double range-separated hybrid. An even number of electrons was relaxed without spin, and then tested for a lower magnetic state in r²SCAN, but in the hybrids only at saddles with a narrow gap. \"HSE06, relaxed\" is no single point, but has each structure converged again in HSE06. At each charge DFT relaxed starting structures about the site, and for a full shell that stayed there a learned potential proposed more. The lowest form at the site was taken, which needn't be the lowest in the cell. Where hops were searched, it then settled, step by step, into any lower minimum that it reaches with its electrons kept, either over less than 0.2 eV or, if that minimum is no hop away, by a way no higher than its lowest hop. Values are for the settled form unless they say otherwise. A vacancy lies at that O site of the perfect film which is left over when all O are matched to those by the least movement, so it can move while trapped electrons stay on some of the same metals. An ionised one often settles at another site, and its main level then includes that move. Annealing, which wasn't done, would let an ionised one find lower sites and the glass close up further about it, and so raise its levels. A formation energy has the Fermi level at the conduction edge, counts O from ½O₂ and H from ½H₂ at rest, and has Kumagai and Oba's correction for a charge's images. A level (q/q′) is the Fermi level at which those charges tie. Levels are counted from the same method's conduction edge in the perfect cell, with its atoms at rest, so a negative one is in the gap and a positive one in the band. That edge is at Γ, from a 2×2×2 mesh. Electrons that spread over more than a quarter of the atoms are the band's, and give no value. Atoms' shares and charges, lengths and harmonic wavenumbers are r²SCAN's. A free energy adds the ideal gas and three modes for each atom that comes or goes, and no other change in the film's vibrations or edges. To see whether the glass itself had relaxed, each full shell's form was undone, with any missing O put back in the best of up to 25 holes. A form one hop away wasn't, and may include such a gain. It's the end of one of the lowest few hops, and others may end lower. In, Ga and Zn count as bonded to O within 2.65, 2.35 and 2.5 Å, and to H within 2.45, 2.2 and 2.25. A bond to O is broken or made if it passes that by 0.15 Å on both sides. Coordinates are in Å from the O, the vacant site, the H or the middle of two H.", "film's_making": "The film is modelled by 8 cubic, periodic and stoichiometric cells of 180 atoms, with no surface and no hydrogen of their own. A learned potential cooled each from a melt, at 10 K/ps from 1,900 to 700 K, at no pressure. r²SCAN relaxed the cells to zero pressure, though a cube keeps a shear stress of about 1 GPa, and aged them: it put a vacancy (neutral, and +2) or a proton at each O, or a hydride beside each metal atom, relaxed, undid that and relaxed again, and kept any form that was over 0.04 eV lower with no O–O or metal–metal bond. A wider search can still find lower ones. A sputtered or ALD film isn't made so, and its structure may differ.", "known_errors": "At 34 sites r²SCAN's search was repeated with twice the effort and another seed. Of their 60 forms, 49 kept their energy within 0.05 eV. Seven came out lower, by up to 0.4 eV (about 30% of r²SCAN's gap), and four higher, by up to 0.75. Forms in five compositions were relaxed again in cells eight times as large, in r²SCAN at the lower cutoff and with no new search. Some bare vacancies then gave their electrons to the band, and fell by 0.4 to 1.5 eV (30% of r²SCAN's gap or more), so the small cell can hold forms that a film wouldn't. They were all three neutral ones whose filled level lay within 0.3 eV of the conduction edge, three of 13 from there to 0.7, and seven of nine at +1 within 0.6, but none of 13 deeper forms. With electrons kept at the defect, 39 levels moved by 0.05 eV (root mean square; 4% of that gap), and 81 formation energies by 0.06, but 20 others, in which more than five atoms move over 0.5 Å, by 0.18 (15%). At the same structures, 16 r²SCAN levels differed in VASP by 0.04 eV, and 40 formation energies by 0.07 (root mean squares; 3 and 5% of the gap). From each method's conduction edge, 29 levels lay on average 0.57 eV higher in r²SCAN than in the RPA with G₀W₀'s edge, and 0.40 higher in HSE06 (19 and 14% of G₀W₀'s gap). DD-PBE0's and HISS's differed from the RPA's by 2 and 5% of it (root mean squares), though their gaps are 17% wider. Where the ionised vacancy barely stays at its site, how far it settles depends on the search. ", "lab_check": "We found no measured thermodynamic level or formation energy of this defect in an amorphous film, so those and their trends with composition are unchecked. In crystalline ZnO, each method makes the vacancy deep, with no stable +1 charge, as is observed. Its filled level's depth there was 32% (1.0 eV) less than its absorption peak's energy in HSE06, which misses our bar of 0.8 eV, and 9 to 11% less in DD-PBE0 and HISS. With no bar set, 53 neutral vacancies' filled levels in amorphous InGaZnO₄ were compared with the mean optical depths of states in two sorts of transistor, which were put down to vacancies only by comparison with DFT. On average HSE06's were 17 and 31% too shallow, DD-PBE0's 36 and 13% too deep, and HISS's within 15%. HSE06's gap of amorphous InGaZnO₄ is 21% under measured ones, and DD-PBE0's and HISS's are 8 to 9% over.", "cell": {"atoms": "In12 Ga60 O108", "side_Å": 13.06, "film's_density_g/cm³": 5.5}, "site": "cell 4, site 73 (Ga3), an O that was chosen at random, apart from its cell's others", "that_O_in_the_perfect_film": {"its_metals_(and_how_many_O_each_has)": "Ga at 1.85 Å (4 O), Ga at 1.85 Å (4 O), Ga at 1.89 Å (5 O)", "Bader_charge_e": -1.31, "electron's_potential_energy_over_the_mean_at_O_eV": -0.51, "atoms_within_3.5_Å_xyz": "O 0.00 0.00 0.00; Ga -0.04 -0.90 -1.62; Ga 0.68 1.72 -0.04; Ga -0.23 -1.00 1.59; O -0.28 -2.57 0.36; O -0.45 0.77 2.57; O -0.90 2.73 0.05; O 1.63 1.78 -1.60; O -0.27 0.37 -2.95; O 2.09 1.97 1.20; O 1.62 -1.64 -2.13; O 1.27 -1.55 2.53; O -1.13 -2.34 -2.15"}, "cell's_gap_eV": {"r²SCAN": 2.01, "HSE06": 3.14, "DD-PBE0": 4.34, "HISS": 4.18, "HSE06, relaxed": 3.17}, "calculated_static_permittivity_in_the_correction": 11.8, "charges": [{"charge": "+2", "starting_structures": "28, of which 3 went to another place or bonding", "has_settled_at_another_O_site": {"its_metals_(and_how_many_O_each_has)": "Ga at 1.85 Å (4 O), Ga at 1.89 Å (4 O), Ga at 1.89 Å (4 O)", "Bader_charge_e": -1.3, "electron's_potential_energy_over_the_mean_at_O_eV": -0.3}, "from_the_chosen_site_Å": 3.38, "film's_change": {"furthest_move": "O by 2.58 Å", "move_over_0.5_Å": "8 O and 4 Ga", "bonds_broken": "2 In–O and 6 Ga–O", "bonds_made": "9 Ga–O"}, "atoms_within_3.5_Å_xyz": "Ga 0.61 -1.11 -0.55; O 0.94 -0.29 1.13; O -0.85 -0.26 -1.40; Ga 1.49 1.51 0.73; Ga -2.29 0.42 -0.46; O 0.82 2.58 -0.63; O -0.18 -2.76 -0.35; O 2.22 -1.15 -1.43; O -1.94 2.20 -0.23; O 3.09 1.11 -0.07; Ga 2.26 -1.41 2.08; Ga 2.78 0.74 -1.93", "formation_energy_eV": {"r²SCAN": 3.58, "HSE06": 3.76, "DD-PBE0": 4.79, "HISS": 4.76}, "of_which_the_images'_correction_in_r²SCAN_eV": 0.49, "a_lower_form_one_hop_away": {"hop": "the vacancy moves", "barrier_in_r²SCAN_eV": 0.37, "formation_energy_eV": {"r²SCAN": 3.48, "HSE06": 3.73, "DD-PBE0": 4.8, "HISS": 4.82, "HSE06, relaxed": 3.8}}, "formation_energy_at_the_chosen_site,_before_it_settles_eV": {"r²SCAN": 4.6, "HSE06": 4.89, "DD-PBE0": 5.98, "HISS": 6.09, "HSE06, relaxed": 4.95}}, {"charge": "+1", "starting_structures": "4, of which 1 gave electrons to the conduction band", "trapped_electrons": {"of_the_highest_filled_level": "Ga with 3 O has 32% (and gains 0.52 e), Ga with 4 O has 6% (and gains 0.12 e)", "closest_of_those_metals": "Ga–Ga at 3.04 Å, against 3.14 in the perfect film"}, "film's_change": {"furthest_move": "O by 0.99 Å", "move_over_0.5_Å": "2 O", "bonds_broken": "1 In–O and 1 Ga–O", "bonds_made": "2 Ga–O"}, "trapped_electrons'_Kohn–Sham_level_eV": {"r²SCAN": -0.88, "HSE06": -1.44, "DD-PBE0": -2.48, "HISS": -2.03, "HSE06, relaxed": -1.47}, "formation_energy_eV": {"r²SCAN": 4.88, "HSE06": 5.0, "DD-PBE0": 5.61, "HISS": 5.86, "HSE06, relaxed": 5.02}, "of_which_the_images'_correction_in_r²SCAN_eV": 0.11}, {"charge": "0", "starting_structures": "26", "trapped_electrons": {"of_the_highest_filled_level": "Ga with 3 O has 23% (and gains 0.78 e), Ga with 4 O has 15% (and gains 0.44 e)", "closest_of_those_metals": "Ga–Ga at 2.63 Å, against 3.30 in the perfect film"}, "film's_change": {"furthest_move": "O by 0.70 Å", "move_over_0.5_Å": "2 O", "bonds_broken": "2 In–O and 2 Ga–O", "bonds_made": "2 Ga–O"}, "atoms_within_3.5_Å_xyz": "Ga 0.64 1.39 0.09; Ga -0.09 -0.65 1.58; Ga -0.06 -1.08 -1.60; O -0.03 -1.98 0.07; O -0.39 0.43 -2.60; O 1.65 1.66 -1.47; O -0.86 2.66 0.05; O -0.43 0.86 2.94; O 2.11 2.02 1.28; O 1.65 -1.61 -2.20; O 1.30 -1.44 2.57; O -1.46 -1.80 2.36", "trapped_electrons'_Kohn–Sham_level_eV": {"r²SCAN": -1.36, "HSE06": -2.04, "DD-PBE0": -3.1, "HISS": -2.66, "HSE06, relaxed": -2.07}, "formation_energy_eV": {"r²SCAN": 4.31, "HSE06": 4.16, "DD-PBE0": 4.29, "HISS": 4.65, "HSE06, relaxed": 4.17}}], "level_(+2/0)_from_the_conduction_edge_eV": {"r²SCAN": 0.37, "HSE06": 0.2, "DD-PBE0": -0.25, "HISS": -0.06}, "that_level_with_the_lower_forms_one_hop_away_eV": {"r²SCAN": 0.41, "HSE06": 0.21, "DD-PBE0": -0.25, "HISS": -0.08, "HSE06, relaxed": 0.19}, "stable_charge_at_the_conduction_edge,_before_any_hop": {"r²SCAN": "+2", "HSE06": "+2", "DD-PBE0": "0", "HISS": "0"}, "those_methods_agree_on_it": false, "levels_with_every_charge_at_the_chosen_site_eV": {"(+2/0)": {"r²SCAN": -0.14, "HSE06": -0.36, "DD-PBE0": -0.85, "HISS": -0.72, "HSE06, relaxed": -0.39}, "(+2/+1)": {"r²SCAN": 0.28, "HSE06": 0.11, "DD-PBE0": -0.37, "HISS": -0.23, "HSE06, relaxed": 0.08}, "(+1/0)": {"r²SCAN": -0.57, "HSE06": -0.84, "DD-PBE0": -1.32, "HISS": -1.21, "HSE06, relaxed": -0.85}}, "correlation_energy_U_there,_the_second_electron's_level_less_the_first's_eV": {"r²SCAN": -0.85, "HSE06": -0.95, "DD-PBE0": -0.95, "HISS": -0.97, "HSE06, relaxed": -0.93}, "repeats": [{"method": "r²SCAN in VASP 6.6.1, with its usual PAW potentials (In_d, Ga_d, Zn, O and H), at 600 eV and at the same k-point and structures. Where a filled level lies within 0.5 eV of the conduction edge, the lower of a singlet and a triplet is taken. A charged cell's PBEsol start warns of BRMIX, as it begins from neutral atoms. The gases, the alignment, the gap and the edge are VASP's own, the last two from a run at Γ alone.", "cell's_gap_eV": 1.99, "formation_energy_by_charge_eV": {"+2": 3.65, "0": 4.27}, "level_(+2/0)_from_the_conduction_edge_eV": 0.31}], "notes": ["At charge +2, relaxing in HSE06 led to another structure, with a move of 0.6 Å, so that has no value.", "At charge +2, the film doesn't go back once the defect is undone, but in r²SCAN stays 0.30 eV over where it began."], "note_on_the_runs": "A run of rough relaxations has up to four, with the time of all and the steps of the longest.", "run_times": ["rough r²SCAN relaxations of a search, in our DFT code, 22 runs (179 to 180 atoms): 130 to 2,223 s each on 4 vCPUs (AMD EPYC, Intel Xeon).", "relaxations with a learned potential, and not DFT, 2 runs (179 atoms): 5 to 7 s each on one shared H100.", "rough r²SCAN relaxations of a search, in our DFT code, 11 runs (179 to 180 atoms): 10 to 26 s each on one H100.", "r²SCAN relaxation and single point, in our DFT code, 5 runs (179 to 180 atoms): 13 to 19 s each on one H100.", "single points in HSE06, DD-PBE0, HISS, with the search for lower states, in our DFT code, 4 runs (179 atoms): 39 to 140 s each on one H100.", "HSE06 relaxation and single point, in our DFT code, 4 runs (179 atoms): 23 to 47 s each on one H100.", "the molecule O₂ in each method, in our DFT code (2 atoms): 52 s on one H200.", "r²SCAN force constants by finite differences, in our DFT code (180 atoms): 563 s on 8 vCPUs (Intel Xeon).", "rough r²SCAN relaxations of a search, in our DFT code (180 atoms): 13 s on one H200.", "r²SCAN relaxation and single point, in our DFT code (180 atoms): 11 s on one H200.", "single points in HSE06, DD-PBE0, HISS, with the search for lower states, in our DFT code (180 atoms): 37 s on one H200.", "HSE06 relaxation and single point, in our DFT code (180 atoms): 20 s on one H200.", "single points in r²SCAN, HSE06, DD-PBE0, HISS, with the search for lower states, in our DFT code (180 atoms): 137 s on one H200.", "single points in HSE06, with the search for lower states, in our DFT code (180 atoms): 36 s on one H200."]}